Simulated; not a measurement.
{"formula": "Ta3O7F", "space_group": "Cmmm", "property": "infrared spectrum", "method": {"name": "r²SCAN, from the harmonic vibrations at Γ and the Born charges", "program": "dft", "known_error": "In our tests of r²SCAN on 200 measured infrared and Raman lines of 41 crystals, half of the frequencies were within 1.6% and nine in ten within 7%, soft ones worst, but no intensity was compared with a measurement."}, "notes": ["By symmetry, the optical modes are 4Ag + 4B1g + B2g + 3B3g, seen in Raman spectra alone; 5B1u + 6B2u + 6B3u, seen in infrared spectra alone; and Au, seen in neither.", "Only a few kinds of bond are examined in naming a mode's motion, so it may also stretch others.", "The lines are at their harmonic, transverse frequencies, and a negative one is imaginary. Stability away from Γ wasn't calculated. Intensities are areas, averaged over directions and for a mole of the formula as it's written. A relative one has the largest as 100, and is null where symmetry forbids the line. Brackets give the direction of the field that is absorbed. Only the main shares of the kinetic energy are given.", "The values leave out spin–orbit coupling.", "The remaining notes are on the crystal's structure and ground state.", "The gap in r²SCAN is typically 20 to 30% too narrow, by our tests."], "caution": "The crystal's structure or ground state is in some doubt; see the notes after the results.", "values": {"infrared_active_lines": 17, "strongest_line_cm-1": null, "as_calculated_for_the_unstable_structure": {"strongest_line_cm-1": 107, "its_intensity_km_per_mol": 6480, "total_intensity_km_per_mol": 21641, "highest_polar_longitudinal_frequency_cm-1": 963, "lines": [{"frequency_cm-1": -54, "symmetry": "B1u (∥ c)", "relative_intensity": 10, "raman_active": false, "kinetic_energy": "Ta 92%"}, {"frequency_cm-1": -32, "symmetry": "B3u (∥ a)", "relative_intensity": 0, "raman_active": false, "kinetic_energy": "O 81%"}, {"frequency_cm-1": 39, "symmetry": "B3g", "relative_intensity": null, "raman_active": true, "kinetic_energy": "Ta 100%"}, {"frequency_cm-1": 107, "symmetry": "B1u (∥ c)", "relative_intensity": 100, "raman_active": false, "kinetic_energy": "O 57%, Ta 26%, F 17%"}, {"frequency_cm-1": 152, "symmetry": "B2u (∥ b)", "relative_intensity": 27, "raman_active": false, "kinetic_energy": "O 60%, Ta 28%"}, {"frequency_cm-1": 169, "symmetry": "B3u (∥ a)", "relative_intensity": 20, "raman_active": false, "kinetic_energy": "O 64%, Ta 29%"}, {"frequency_cm-1": 178, "symmetry": "B3u (∥ a)", "relative_intensity": 6, "raman_active": false, "kinetic_energy": "Ta 72%, O 27%"}, {"frequency_cm-1": 186, "symmetry": "Ag", "relative_intensity": null, "raman_active": true, "kinetic_energy": "Ta 77%, O 23%"}, {"frequency_cm-1": 211, "symmetry": "B1u (∥ c)", "relative_intensity": 7, "raman_active": false, "kinetic_energy": "F 75%, O 24%"}, {"frequency_cm-1": 213, "symmetry": "B1g", "relative_intensity": null, "raman_active": true, "kinetic_energy": "Ta 58%, O 42%"}, {"frequency_cm-1": 219, "symmetry": "B2u (∥ b)", "relative_intensity": 3, "raman_active": false, "kinetic_energy": "O 70%, Ta 30%"}, {"frequency_cm-1": 261, "symmetry": "Ag", "relative_intensity": null, "raman_active": true, "kinetic_energy": "O 77%, Ta 23%"}, {"frequency_cm-1": 265, "symmetry": "B3u (∥ a)", "relative_intensity": 0, "raman_active": false, "kinetic_energy": "F 60%, O 38%"}, {"frequency_cm-1": 271, "symmetry": "B1g", "relative_intensity": null, "raman_active": true, "kinetic_energy": "O 58%, Ta 42%"}, {"frequency_cm-1": 280, "symmetry": "B2u (∥ b)", "relative_intensity": 0, "raman_active": false, "kinetic_energy": "Ta 56%, O 40%"}, {"frequency_cm-1": 284, "symmetry": "B2g", "relative_intensity": null, "raman_active": true, "kinetic_energy": "O 100%"}, {"frequency_cm-1": 312, "symmetry": "B3g", "relative_intensity": null, "raman_active": true, "kinetic_energy": "O 100%"}, {"frequency_cm-1": 314, "symmetry": "Au", "relative_intensity": null, "raman_active": false, "kinetic_energy": "O 100%"}, {"frequency_cm-1": 373, "symmetry": "B2u (∥ b)", "relative_intensity": 15, "raman_active": false, "kinetic_energy": "F 50%, O 48%"}, {"frequency_cm-1": 453, "symmetry": "B3u (∥ a)", "relative_intensity": 2, "raman_active": false, "kinetic_energy": "O 83%, F 17%", "motion": "stretches Ta–O"}, {"frequency_cm-1": 456, "symmetry": "B3g", "relative_intensity": null, "raman_active": true, "kinetic_energy": "O 100%", "motion": "stretches Ta–O"}, {"frequency_cm-1": 482, "symmetry": "B1u (∥ c)", "relative_intensity": 16, "raman_active": false, "kinetic_energy": "O 96%", "motion": "stretches Ta–O"}, {"frequency_cm-1": 483, "symmetry": "B1g", "relative_intensity": null, "raman_active": true, "kinetic_energy": "O 100%", "motion": "stretches Ta–O"}, {"frequency_cm-1": 507, "symmetry": "B2u (∥ b)", "relative_intensity": 16, "raman_active": false, "kinetic_energy": "O 72%, F 25%", "motion": "stretches Ta–O"}, {"frequency_cm-1": 509, "symmetry": "B3u (∥ a)", "relative_intensity": 39, "raman_active": false, "kinetic_energy": "O 91%", "motion": "stretches Ta–O"}, {"frequency_cm-1": 553, "symmetry": "B1u (∥ c)", "relative_intensity": 67, "raman_active": false, "kinetic_energy": "O 99%", "motion": "stretches Ta–O"}, {"frequency_cm-1": 559, "symmetry": "Ag", "relative_intensity": null, "raman_active": true, "kinetic_energy": "O 100%", "motion": "stretches Ta–O"}, {"frequency_cm-1": 715, "symmetry": "B1g", "relative_intensity": null, "raman_active": true, "kinetic_energy": "O 100%", "motion": "stretches Ta–O"}, {"frequency_cm-1": 748, "symmetry": "B2u (∥ b)", "relative_intensity": 5, "raman_active": false, "kinetic_energy": "O 94%", "motion": "stretches Ta–O"}, {"frequency_cm-1": 896, "symmetry": "Ag", "relative_intensity": null, "raman_active": true, "kinetic_energy": "O 100%", "motion": "stretches Ta–O"}]}}, "structure": {"cell": {"a": 6.443, "b": 10.71, "c": 3.843}, "sites": [["Ta", "2a", 0, 0, 0], ["Ta", "4i", 0, 0.302, 0], ["O", "2d", 0, 0, 0.5], ["O", "4j", 0, 0.3147, 0.5], ["O", "8p", 0.1913, 0.1463, 0], ["F", "2b", 0.5, 0, 0]], "relaxed_in": "r²SCAN", "starting_structure": "a calculated one from the Materials Project"}, "ground_state": {"method": "r²SCAN", "program": "dft", "energy_above_hull_meV_per_atom": 0, "magnetic_order": "none"}, "notes_on_the_results": {"notes": ["No line or strength counts as a value, since the structure is unstable.", "The Born charges, as means over directions and each element's atoms, are 7.64 for Ta, −3.03 for O and −1.68 for F. A line's dipole needn't follow from the mean Born charges, since their principal values run from 5.36 to 9.90 for Ta, from −7.74 to −1.06 for O and from −3.25 to −0.87 for F.", "An imaginary frequency means that in r²SCAN the crystal would distort along that vibration. Moving the atoms along the vibration at 54i cm⁻¹ would lower the space group to Cmm2.", "The remaining notes are on the crystal's structure and ground state.", "Learned potentials relaxed some other structures of this formula and put them higher, and DFT didn't calculate them, so one may still be lower."]}, "run_times": {"this_property": ["r²SCAN DFPT Γ-point phonons, permittivity and Born charges with their ground state (11 atoms, 72 k-points, further k-points of its own for the field's response): 27 s on 16 vCPUs (AMD EPYC)."]}}